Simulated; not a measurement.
{"formula": "NaRhZrO4", "space_group": "Imma", "property": "point defect", "of": {"defect": "Al on Zr's site"}, "method": {"name": "HSE06 supercell at one k-point, with the atoms held where r²SCAN left them after a search in PBEsol, and corrected for its size", "program": "VASP 6.6.1, with our DFT code for the band gap and the permittivities, and pydefect 0.10.1 for the correction", "known_error": "Only two deep acceptors' levels were checked, which were 0.06 and 0.13 eV deeper than measured; it binds localised holes less deeply than our study in r²SCAN, by up to 2 eV in the widest gaps."}, "notes": ["Charges from +1 to −1 were calculated, in a supercell of 84 atoms whose images lie 10.7 Å apart. There, at one mean-value k-point, away from Γ, VASP relaxed eight defect structures with PBEsol, and then, with r²SCAN, the best at each charge that the defect held. A relaxation stops, often at its first step in the second functional, once it is predicted to gain under 4 meV more in the first or 8 meV in the second, and that gain is counted. One that runs out of steps may have up to 50 meV left. The size correction (after Kumagai and Oba) uses a static permittivity of 17 to 20 by axis.", "Only the nearest neighbours are listed, so longer bonds may be left out.", "In such a compound of Rh, HSE06's gap may be too wide as well as too narrow, and the levels' depths err with it.", "The remaining notes are on the crystal's structure and ground state.", "In our tests on compounds of Rh, Ir, Pd, Pt or Au with oxygen or a halogen, the gap in r²SCAN was typically 30 to 50% narrower than HSE06's, which may itself be too wide."], "values": {"host_band_gap_eV": 3.08, "stable_charges": [0, -1], "further_charges_may_be_stable": true, "transition_levels": [{"charges": "0/-1", "above_valence_band_eV": 0.44, "below_conduction_band_eV": 2.64}]}, "structure": {"cell": {"a": 6.469, "b": 6.528, "c": 8.451}, "sites": [["Na", "4e", 0, 0.25, 0.6178], ["Rh", "4c", 0.25, 0.25, 0.25], ["Zr", "4a", 0, 0, 0], ["O", "8h", 0, 0.0485, 0.2469], ["O", "8i", 0.2067, 0.25, 0.0043]], "relaxed_in": "r²SCAN", "starting_structure": "a calculated one from the Alexandria database"}, "ground_state": {"method": "r²SCAN", "program": "our DFT code", "energy_above_hull_meV_per_atom": 107, "magnetic_order": "none"}, "notes_on_the_results": {"notes": ["VASP then ran HSE06 on two of the defect's structures and on the perfect cell, with the atoms held. Those are the states that were stable in r²SCAN or might become so, and the hybrid hasn't tested any other charge. The valence-band top is the perfect cell's highest level, moved by r²SCAN's step from its k-point to the true top, and the gap of 3.1 eV is HSE06's by our DFT code.", "As the Fermi level rises through the gap, the defect's charge goes from 0 to −1. (0/−1) lies 0.44 eV above the valence-band top and 2.64 eV below the conduction-band bottom. No positive state was found to be stable in the gap (but no starting structure put a second hole into the first one's distortion).", "Counting from the valence-band top, the study from r²SCAN's energies, in the same gap, has (0/−1) at 0.60 eV. That study's energy at a charge of 0 isn't plain r²SCAN's, whose self-interaction tends to spread a carrier. The trapped hole's energy is taken from its orbital, as calculated in the same structure without that carrier.", "At a charge of −1, it has 6 O at 1.92 to 1.95 Å, where Zr had 6 O at 2.11 Å. At a charge of 0, with one unpaired electron and 61% of the atoms' spin on one Rh, it has 6 O at 1.91 to 1.98 Å, where Zr had 6 O at 2.11 Å.", "With self-interaction taken out, the study in r²SCAN traps a hole 0.60 eV from the valence-band top, at a charge of 0. Methods can differ by half an eV or more on such a carrier, even on one structure."]}, "run_times": {"this_property": ["Our DFT code, r²SCAN single point (14 atoms, 4×4×4 k-mesh): 6 s on 4 vCPUs (Intel Xeon).", "Our DFT code, HSE06 single point with band energies (14 atoms, 4×4×4 k-mesh, bands at 4 k-points): 80 s on 16 vCPUs (Intel Xeon).", "Our DFT code, r²SCAN single point with band energies (14 atoms, 5×5×5 k-mesh, bands at 4 k-points): 10 s on 4 vCPUs (Intel Xeon).", "Our DFT code, r²SCAN DFPT Γ-point phonons, permittivity and Born charges with their ground state (14 atoms, 96 k-points, further k-points of its own for the field's response): 65 s on 16 vCPUs (Intel Xeon).", "pydefect, finite-size charge corrections, 12 runs: 2 to 5 s each on 4 vCPUs (AMD EPYC), summing to 32 s.", "Its runs, timed or not, include those on the perfect crystal, and the semilocal search for the defect's structures."]}}